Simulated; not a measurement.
{"formula": "Na2MgSiSe4", "space_group": "I-4", "property": "refractive index and optical absorption", "method": {"name": "r²SCAN+rVV10 by independent particles, moved to HSE06's gap, without excitons, local fields, phonons or spin–orbit coupling", "program": "dft", "known_error": "In our tests on 54 crystals with direct gaps over 1.2 eV, it missed the refractive index measured below the gap by 3% on average, while Abbe numbers were about a quarter too high, and absorption near the edge was often only half the measured."}, "notes": ["The onsets share the error of HSE06's gap. In our tests on 150 semiconductors to which it gave 1 to 4 eV, HSE06 missed the measured gap by 0.3 eV on average, and was up to about 1 eV too narrow in ionic ones.", "The remaining notes are on the crystal's structure and ground state.", "The gap in r²SCAN+rVV10 is typically 20 to 30% too narrow, by our tests."], "values": {"refractive_index_at_long_wavelengths": 2.14, "electronic_permittivity": 4.59, "refractive_index_at_589_nm": 2.24, "refractive_index_at_589_nm_by_polarisation": {"across c": 2.26, "along c": 2.2}, "birefringence_at_long_wavelengths": 0.061, "birefringence_at_589_nm": 0.064, "abbe_number": 16, "onset_of_direct_absorption_at_1_per_μm_eV": 3.68, "onset_above_band_gap_eV": 0.15, "onset_of_direct_absorption_at_10_per_μm_eV": 4.24, "direct_absorption_at_589_nm_per_μm": 0, "efficiency_of_an_ideal_solar_cell_0.5_μm_thick_by_direct_absorption_percent": 0.7}, "structure": {"cell": {"a": 6.785, "c": 9.032}, "sites": [["Na", "2a", 0, 0, 0], ["Na", "2c", 0, 0.5, 0.25], ["Mg", "2b", 0, 0, 0.5], ["Si", "2d", 0, 0.5, 0.75], ["Se", "8g", 0.188, 0.283, 0.6197]], "relaxed_in": "r²SCAN+rVV10", "starting_structure": "a calculated one from the Alexandria database"}, "ground_state": {"method": "r²SCAN+rVV10", "program": "dft", "energy_above_hull_meV_per_atom": 32, "magnetic_order": "none"}, "notes_on_the_results": {"notes": ["Every transition is moved up by 0.39 eV, which makes the least direct gap 3.54 eV, as in HSE06. That is also its band gap.", "The transition across r²SCAN+rVV10's least direct gap, at Γ, is allowed: its Kane energy 2|p|²/m is 3.25 eV, as a mean over polarisations (0.00 across c and 9.7 along c).", "Some polarisation reaches 1 per μm at 3.56 eV, and at 3.97 eV all of them do, a spread of 0.41 eV. By axis, it is first reached at 3.97 eV across c and 3.56 eV along c.", "Up to 11 eV, the mean ε₂, smoothed by 0.1 eV, has peaks of 8.7 at 5.5 eV and 8.2 at 7.2 eV."]}, "run_times": {"this_property": ["HSE06 single point with band energies (8 atoms, 3×3×3 k-mesh, bands at 5 k-points): 29 s on 16 vCPUs (Intel Xeon).", "r²SCAN+rVV10 single point with independent-particle optics (8 atoms, 75 k-points, 87 bands, k·p interpolation between the k-points): 49 s on 4 vCPUs (Intel Xeon).", "r²SCAN+rVV10 single point with independent-particle optics (8 atoms, 75 k-points, 1 k-point for the optics, 17 empty bands): 35 s on 4 vCPUs (Intel Xeon).", "Together these used 13 vCPU-minutes."]}}